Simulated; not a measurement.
{"formula": "BaBO2(OH)", "space_group": "P2_1/c", "property": "refractive index and optical absorption", "method": {"name": "r²SCAN by independent particles, moved to HSE06's gap, without excitons, local fields, phonons or spin–orbit coupling", "program": "dft", "known_error": "In our tests on 54 crystals with direct gaps over 1.2 eV, it missed the refractive index measured below the gap by 3% on average, while Abbe numbers were about a quarter too high, and absorption near the edge was often only half the measured."}, "notes": ["The remaining notes are on the crystal's structure and ground state.", "The gap in r²SCAN is typically 20 to 30% too narrow, by our tests."], "caution": "The crystal's structure or ground state is in some doubt; see the notes after the results.", "structure": {"cell": {"a": 4.196, "b": 10.168, "c": 8.628, "beta": 115.76}, "sites": [["Ba", "4e", 0.0584, 0.0138, 0.2692], ["H", "4e", 0.1782, 0.7358, 0.6063], ["B", "4e", 0.3035, 0.2485, 0.6045], ["O", "4e", 0.009, 0.1781, 0.9819], ["O", "4e", 0.3139, 0.1165, 0.5865], ["O", "4e", 0.461, 0.678, 0.2643]], "relaxed_in": "r²SCAN", "starting_structure": "a guess, made by putting other elements into another crystal's structure, and relaxing or resizing it with learned potentials"}, "values": {"refractive_index_at_long_wavelengths": 1.63, "electronic_permittivity": 2.66, "refractive_index_at_589_nm": 1.65, "refractive_index_at_589_nm_by_polarisation": {"at 27° from c": 1.61, "along b": 1.66, "at 53° from a": 1.67}, "birefringence_at_long_wavelengths": 0.058, "birefringence_at_589_nm": 0.06, "abbe_number": 63, "onset_of_direct_absorption_at_1_per_μm_eV": 6.53, "onset_above_band_gap_eV": 0.76, "onset_of_direct_absorption_at_10_per_μm_eV": 7.36, "direct_absorption_at_589_nm_per_μm": 0, "efficiency_of_an_ideal_solar_cell_0.5_μm_thick_by_direct_absorption_percent": 0.0}, "ground_state": {"method": "r²SCAN", "program": "dft", "energy_above_hull_meV_per_atom": 7, "magnetic_order": "none"}, "notes_on_the_results": {"notes": ["Every transition is moved up by 1.14 eV, which makes the least direct gap 5.87 eV, as in HSE06. The band gap in HSE06 is 5.77 eV, and without phonons nothing is absorbed between the two.", "The transition across r²SCAN's least direct gap, at Γ, is forbidden or nearly so: its Kane energy 2|p|²/m is under 0.01 eV. The first transition at that point whose mean Kane energy is 1 eV or more lies 0.63 eV higher.", "Direct absorption that is under 1 per μm, but can still matter in a thick piece, begins at the least direct gap of 5.87 eV.", "Some polarisation reaches 1 per μm at 6.50 eV, and at 6.90 eV all of them do, a spread of 0.40 eV. The first polarisation lies at 56° from a and the last at 31° from a, 87° apart.", "Up to 13 eV, the mean ε₂, smoothed by 0.1 eV, has a peak of 3.6 at 10.9 eV.", "The onsets share the error of HSE06's gap. In our tests on crystals other than halides to which it gave 4 to 6 eV, HSE06 missed 14 measured band gaps by 0.4 eV on average, nearly always too narrow, and 28 edges of absorption by as much, either way.", "The remaining notes are on the crystal's structure and ground state.", "The crystal lies 7 meV per atom above another structure of this formula, one from our own calculations in space group P2_1/c too but with its atoms arranged differently."]}, "run_times": {"this_property": ["HSE06 single point with band energies (24 atoms, 20 k-points, bands at 6 k-points): 19 s on 16 vCPUs (AMD EPYC).", "r²SCAN single point with independent-particle optics (24 atoms, 63 k-points, 156 bands, k·p interpolation between the k-points): 75 s on 4 vCPUs (Intel Xeon).", "r²SCAN single point with independent-particle optics (24 atoms, 63 k-points, 1 k-point for the optics, 66 empty bands): 23 s on 4 vCPUs (AMD EPYC).", "Together these used 12 vCPU-minutes."]}}